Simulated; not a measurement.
{"formula": "NiPt12Ga3", "space_group": "P4/mmm", "property": "relaxed structure and formation energy", "method": {"name": "r²SCAN", "program": "our DFT code", "known_error": "On magnetic metals in our tests, it missed measured formation enthalpies by 0.08 eV per atom and volumes by 2% on average. Its competing phases and elements may have used any of our builds. Put on one zero, their energies agreed within 0.13 meV per atom in nine of ten, but about one magnetic run in fifty ended in another state."}, "notes": ["A learned potential took the relaxation's first steps, and DFT finished it. No distortion of lower symmetry was looked for, except any that an order of spins or orbitals brings, so the crystal may be unstable against one.", "The values with spin–orbit coupling rest on a further run, with no atom moved and the spins started along c. All the others leave it out. In our tests on six compounds, our DFT code and VASP differed by 0.01 eV per atom on average in the coupling's effect on the formation energy.", "The hull is built from a list of measured and predicted phases of these elements, in the same method. Most of those were relaxed by a learned potential and then loosely by DFT, which in a few left the potential's cell as it was.", "In our tests the cohesive energies of 22 transition metals missed by 0.4 eV per atom on average, and a compound carries its elements' errors in proportion.", "The states at the Fermi level are averaged over about 0.1 eV.", "A label such as Pt1 counts that element's sites, in the structure's order.", "The formation energy is relative to ferromagnetic fcc Ni, fcc Pt and α-Ga.", "Our list of phases has no other structure of this formula, so none was compared.", "r²SCAN can give a metal moments that are too large, or that the real one lacks, and can choose the wrong order."], "structure": {"cell": {"a": 3.903, "c": 15.539}, "sites": [["Ni", "1a", 0, 0, 0], ["Pt", "1c", 0.5, 0.5, 0], ["Pt", "1d", 0.5, 0.5, 0.5], ["Pt", "2h", 0.5, 0.5, 0.248], ["Pt", "4i", 0, 0.5, 0.1223], ["Pt", "4i", 0, 0.5, 0.3739], ["Ga", "1b", 0, 0, 0.5], ["Ga", "2g", 0, 0, 0.2494]], "relaxed_in": "r²SCAN", "before_relaxation": {"source": "a calculated one from the Alexandria database", "space_group": "P4/mmm", "cell": {"a": 3.945, "c": 15.637}, "sites": [["Ni", "1a", 0, 0, 0], ["Pt", "1c", 0.5, 0.5, 0], ["Pt", "1d", 0.5, 0.5, 0.5], ["Pt", "2h", 0.5, 0.5, 0.2478], ["Pt", "4i", 0, 0.5, 0.1224], ["Pt", "4i", 0, 0.5, 0.3735], ["Ga", "1b", 0, 0, 0.5], ["Ga", "2g", 0, 0, 0.2478]]}}, "values": {"formation_energy_eV_per_atom": -0.349, "energy_above_hull_meV_per_atom": 36, "cohesive_energy_eV_per_atom": 5.43, "band_gap_eV": 0.0, "states_at_fermi_level_per_eV_per_atom": 0.91, "unenhanced_sommerfeld_coefficient_mJ_per_K2_per_mol_of_atoms": 2.14, "density_g_per_cm3": 18.3, "volume_Å3_per_atom": 14.79, "magnetic_order": "antiferromagnetic", "kind_of_order_is_decided_in_this_method": true, "net_moment_μB_per_formula_unit": 0.0, "formation_energy_with_spin_orbit_eV_per_atom": -0.327, "band_gap_with_spin_orbit_eV": 0.0, "states_at_fermi_level_with_spin_orbit_per_eV_per_atom": 0.9, "dimensions_of_bonding": 3, "is_polar": false, "nearest_neighbours_Å": {"Ni–Pt": 2.72, "Pt–Pt": 2.72, "Pt–Ga": 2.75}, "neighbours": {"Ni": "12 Pt (8 at 2.72 and 4 at 2.76 Å) [cuboctahedron]", "Pt1": "8 Pt at 2.72 Å and 4 Ni at 2.76 Å [cuboctahedron]", "Pt2, Pt3 and Pt5": "4 Ga at 2.75 to 2.77 Å and 8 Pt at 2.76 to 2.77 Å [cuboctahedron]", "Pt4": "2 Ni at 2.72 Å, 8 Pt (2 at 2.72 and 6 at 2.76 Å) and 2 Ga at 2.78 Å [cuboctahedron]", "Ga1 and Ga2": "12 Pt at 2.75 to 2.78 Å [cuboctahedron]"}, "shortest_distances_of_other_pairs_Å": {"Ni–Ga": 3.88, "Ga–Ga": 3.89, "Ni–Ni": 3.9}, "lowest_mixture_of_other_formulas": [{"formula": "Pt3Ga", "space_group": "P4/mbm", "share_of_atoms": 0.75, "formation_energy_eV_per_atom": -0.48, "structure_is_from": "the Materials Project"}, {"formula": "Ni2Pt7", "space_group": "P-31m", "share_of_atoms": 0.188, "formation_energy_eV_per_atom": -0.093, "structure_is_from": "Alexandria"}, {"formula": "NiPt2", "space_group": "I4/mmm", "share_of_atoms": 0.062, "formation_energy_eV_per_atom": -0.125, "structure_is_from": "Alexandria"}], "energy_above_that_mixture_meV_per_atom": 36}, "run_times": {"relaxation_and_ground_state": ["The learned potential PET-OMat, first guess at the structure, which DFT may not use (16 atoms): 7 s on 4 vCPUs (Intel Xeon).", "Our DFT code, r²SCAN single point, 3 runs (16 atoms, spin-polarised): from 34 s (32 k-points) to 3.9 min (196 k-points, light settings) on 4 vCPUs (Intel Xeon), summing to 7.8 min.", "Our DFT code, r²SCAN single point, 4 runs (spin-polarised, light settings): from 71 s (32 atoms, 98 k-points) to 2.6 min (32 atoms, 128 k-points) on 16 vCPUs (Intel Xeon), summing to 7.5 min.", "Our DFT code, r²SCAN single point (16 atoms, 864 k-points, spin-polarised): 8.8 min on 32 vCPUs (Intel Xeon).", "Our DFT code, r²SCAN relaxation (16 atoms, 196 k-points, spin-polarised, 6 steps): 5.1 min on 16 vCPUs (Intel Xeon).", "Our DFT code, r²SCAN single point (16 atoms, 196 k-points, light settings): 30 s on 4 vCPUs (Intel Xeon).", "Our DFT code, r²SCAN single point, 3 runs (32 atoms, spin-polarised): from 23 s (100 k-points, light settings) to 2.1 min (324 k-points) on 16 vCPUs (Intel Xeon), summing to 3.0 min.", "Our DFT code, r²SCAN relaxation (32 atoms, 100 k-points, spin-polarised, 5 steps): 61 s on 16 vCPUs (Intel Xeon).", "Our DFT code, r²SCAN single point with band energies (32 atoms, 324 k-points, bands at 69 k-points, spin-polarised): 3.0 min on 16 vCPUs (Intel Xeon).", "Our DFT code, r²SCAN single point with density of states (32 atoms, 36 k-points, 288-point k-mesh for the density of states, spin-polarised): 38 s on 16 vCPUs (Intel Xeon).", "Our DFT code, r²SCAN+SOC single point with density of states (32 atoms, 36 k-points, 288-point k-mesh for the density of states): 4.0 min on 16 vCPUs (Intel Xeon).", "Together these used 12 vCPU-hours."]}}